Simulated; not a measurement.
{"formula": "Pd2Pt5Sn", "space_group": "Pbam", "property": "relaxed structure and formation energy", "method": {"name": "r²SCAN", "program": "our DFT code", "known_error": "On alloys and other crystals with few anions or none in our tests, it missed measured formation enthalpies by 0.05 eV per atom and volumes by 1.5% on average. Its competing phases and elements may have used any of our builds. Put on one zero, their energies agreed within 0.13 meV per atom in nine of ten, but about one magnetic run in fifty ended in another state."}, "notes": ["A learned potential took the relaxation's first steps, and DFT finished it. No distortion of lower symmetry was looked for, except any that an order of spins or orbitals brings, so the crystal may be unstable against one.", "The values with spin–orbit coupling rest on a further run, with no atom moved. All the others leave it out. In our tests on six compounds, our DFT code and VASP differed by 0.01 eV per atom on average in the coupling's effect on the formation energy.", "The hull is built from a list of measured and predicted phases of these elements, in the same method. Most of those were relaxed by a learned potential and then loosely by DFT, which in a few left the potential's cell as it was.", "In our tests the cohesive energies of 22 transition metals missed by 0.4 eV per atom on average, and a compound carries its elements' errors in proportion.", "The states at the Fermi level are averaged over about 0.1 eV.", "A label such as Pt1 counts that element's sites, in the structure's order.", "The formation energy is relative to fcc Pd (ferromagnetic in r²SCAN, unlike the real metal; the moments lower that metal by about 10 meV per Pd atom), fcc Pt and grey Sn.", "Our list of phases has no other structure of this formula, so none was compared.", "r²SCAN puts grey tin, the reference for Sn, about 0.1 eV per atom too far below white tin, the metal (against the real difference in Mehl et al., arXiv:2010.07168). So a metal's formation energy can be about 0.1 eV too high for each Sn atom, as our fit to measured intermetallics also finds, with a wide scatter. That changes its energy above the hull only where elemental Sn is a competing phase."], "values": {"formation_energy_eV_per_atom": -0.227, "energy_above_hull_meV_per_atom": 15, "cohesive_energy_eV_per_atom": 5.21, "band_gap_eV": 0.0, "states_at_fermi_level_per_eV_per_atom": 0.78, "unenhanced_sommerfeld_coefficient_mJ_per_K2_per_mol_of_atoms": 1.83, "density_g_per_cm3": 17.33, "volume_Å3_per_atom": 15.65, "magnetic_order": "none", "formation_energy_with_spin_orbit_eV_per_atom": -0.212, "band_gap_with_spin_orbit_eV": 0.0, "states_at_fermi_level_with_spin_orbit_per_eV_per_atom": 0.77, "dimensions_of_bonding": 3, "is_polar": false, "nearest_neighbours_Å": {"Pd–Sn": 2.76, "Pt–Pt": 2.78, "Pt–Sn": 2.78}, "neighbours": {"Pd": "2 Sn at 2.76 Å and 10 Pt at 2.79 to 2.83 Å [cuboctahedron]", "Pt1": "6 Pt (4 at 2.79 and 2 at 2.82 Å), 2 Sn at 2.80 Å and 4 Pd at 2.83 Å [cuboctahedron]", "Pt2": "6 Pt (2 at 2.78, 2 at 2.79 and 2 at 2.81 Å), 4 Pd (1 at 2.79, 1 at 2.80 and 2 at 2.81 Å) and 2 Sn at 2.87 Å [cuboctahedron]", "Pt3": "1 Sn at 2.78 Å, 7 Pt at 2.78 to 2.82 Å and 4 Pd (2 at 2.82 and 2 at 2.83 Å) [cuboctahedron]", "Sn": "4 Pd at 2.76 Å and 8 Pt (2 at 2.78, 2 at 2.80 and 4 at 2.87 Å) [cuboctahedron]"}, "shortest_distances_of_other_pairs_Å": {"Pd–Pd": 3.82, "Sn–Sn": 3.99}, "lowest_mixture_of_other_formulas": [{"formula": "Pd2Pt6Sn", "space_group": "P4_2/mnm", "share_of_atoms": 0.9, "formation_energy_eV_per_atom": -0.215, "structure_is_from": "Alexandria"}, {"formula": "Pd2PtSn", "space_group": "P4/mmm", "share_of_atoms": 0.1, "formation_energy_eV_per_atom": -0.481, "structure_is_from": "Alexandria"}], "energy_above_that_mixture_meV_per_atom": 15}, "structure": {"cell": {"a": 5.597, "b": 11.204, "c": 3.994}, "sites": [["Pd", "4g", 0.238, 0.3777, 0], ["Pt", "2b", 0, 0, 0.5], ["Pt", "4g", 0.2357, 0.128, 0], ["Pt", "4h", 0.0148, 0.7482, 0.5], ["Sn", "2d", 0, 0.5, 0.5]], "relaxed_in": "r²SCAN", "before_relaxation": {"source": "a calculated one from the Alexandria database", "space_group": "Pbam", "cell": {"a": 5.668, "b": 11.245, "c": 4.029}, "sites": [["Pd", "4g", 0.2385, 0.3777, 0], ["Pt", "2b", 0, 0, 0.5], ["Pt", "4g", 0.235, 0.1284, 0], ["Pt", "4h", 0.0147, 0.7478, 0.5], ["Sn", "2d", 0, 0.5, 0.5]]}}, "notes_on_the_results": {"notes": ["The relaxed crystal is itself among the listed phases, one from Alexandria.", "No lower state came from starting with parallel or opposed spins."]}, "run_times": {"relaxation_and_ground_state": ["The learned potential PET-MAD, first guess at the structure, which DFT may not use (16 atoms): 11 s on 4 vCPUs (AMD EPYC).", "Our DFT code, r²SCAN single point, 2 runs (16 atoms): 37 s (140 k-points, light settings) and 52 s (32 k-points, spin-polarised) on 4 vCPUs (Intel Xeon).", "Our DFT code, r²SCAN single point, 11 runs (16 atoms): from 14 s to 61 s (both of those: 140 k-points, spin-polarised, light settings) on 16 vCPUs (Intel Xeon), summing to 5.0 min.", "Our DFT code, r²SCAN relaxation (16 atoms, 180 k-points, 4 steps): 33 s on 16 vCPUs (Intel Xeon).", "Our DFT code, r²SCAN single point with band energies (16 atoms, 180 k-points, bands at 179 k-points): 38 s on 16 vCPUs (Intel Xeon).", "Our DFT code, r²SCAN single point with density of states (16 atoms, 72 k-points, 576-point k-mesh for the density of states): 28 s on 16 vCPUs (Intel Xeon).", "Our DFT code, r²SCAN+SOC single point with density of states (16 atoms, 72 k-points, 576-point k-mesh for the density of states): 69 s on 16 vCPUs (Intel Xeon).", "Together these used 2.2 vCPU-hours."]}}